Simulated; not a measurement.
{"formula": "TlIF4", "space_group": "C2/c", "property": "refractive index and optical absorption", "method": {"name": "r²SCAN by independent particles, moved to HSE06's gap, without excitons, local fields, phonons or spin–orbit coupling", "program": "dft", "known_error": "In our tests on 54 crystals with direct gaps over 1.2 eV, it missed the refractive index measured below the gap by 3% on average, while Abbe numbers were about a quarter too high, and absorption near the edge was often only half the measured."}, "notes": ["Local fields, which are strong in a molecule or a molecular ion, would lower the index most along its bonds, and can halve the birefringence. If p, d or f levels of Tl and I form a band edge, spin–orbit coupling mixes them, which can brighten a weak or forbidden transition, though not one that parity forbids, and can shrink the spread between polarisations.", "The onsets rest on HSE06's gap, which is too narrow in such halides, and leave out excitons, which lower a real edge and so take back part of that error. In our tests on five, that gap lay from 1.5 eV under the measured edge of absorption to 0.3 above it.", "Coordinates of k are in the reciprocal axes of the conventional cell.", "The remaining notes are on the crystal's structure and ground state.", "The gap of a halide in r²SCAN is typically 25 to 35% too narrow, by our tests."], "caution": "Some of these results are doubtful; see the notes after them.", "structure": {"cell": {"a": 13.175, "b": 4.484, "c": 9.19, "beta": 103.6}, "sites": [["Tl", "4e", 0, 0.0911, 0.25], ["I", "4c", 0.25, 0.25, 0], ["F", "8f", 0.131, 0.0203, 0.0557], ["F", "8f", 0.1404, 0.4523, 0.8353]], "relaxed_in": "r²SCAN", "starting_structure": "a calculated one from the Alexandria database"}, "values": {"refractive_index_at_long_wavelengths": 1.73, "electronic_permittivity": 2.99, "refractive_index_at_589_nm": 1.77, "refractive_index_at_589_nm_by_polarisation": {"along b": 1.71, "at 6° from c": 1.71, "nearly perpendicular to the bc plane": 1.87}, "birefringence_at_long_wavelengths": 0.152, "birefringence_at_589_nm": 0.165, "abbe_number": 26, "onset_of_direct_absorption_at_1_per_μm_eV": 4.41, "onset_above_band_gap_eV": 0.14, "onset_of_direct_absorption_at_10_per_μm_eV": 5.29, "direct_absorption_at_589_nm_per_μm": 0, "efficiency_of_an_ideal_solar_cell_0.5_μm_thick_by_direct_absorption_percent": 0.0}, "ground_state": {"method": "r²SCAN", "program": "dft", "energy_above_hull_meV_per_atom": 66, "magnetic_order": "none"}, "notes_on_the_results": {"notes": ["Every transition is moved up by 0.97 eV, which makes the least direct gap 4.36 eV, as in HSE06. The band gap in HSE06 is 4.27 eV, and without phonons nothing is absorbed between the two.", "The transition across r²SCAN's least direct gap, at a point near k = (0, 0.5, 0), is weak: its Kane energy 2|p|²/m is 0.11 eV, as a mean over polarisations. The first transition at that point whose mean Kane energy is 1 eV or more lies 1.31 eV higher.", "Some polarisation reaches 1 per μm at 4.36 eV, and at 4.61 eV all of them do, a spread of 0.24 eV. The first polarisation lies along b and the last nearly perpendicular to the bc plane, 90° apart.", "Up to 11 eV, the mean ε₂, smoothed by 0.1 eV, has 5 peaks, of which the lowest in energy and the most prominent are 4.2 at 6.0 eV, 3.5 at 7.2 eV, 2.7 at 8.1 eV and 4.7 at 9.2 eV.", "Spin–orbit coupling, which is left out, narrows the least direct gap by 0.07 eV, and may move the onsets by as much.", "The remaining notes are on the crystal's structure and ground state.", "The crystal's relaxation moved far from the starting structure."]}, "run_times": {"this_property": ["HSE06 single point with band energies (12 atoms, 24 k-points, bands at 7 k-points): 22 s on 16 vCPUs (Intel Xeon).", "r²SCAN single point with independent-particle optics (12 atoms, 81 k-points, 108 bands, k·p interpolation between the k-points): 52 s on 4 vCPUs (Intel Xeon).", "r²SCAN single point with independent-particle optics (12 atoms, 81 k-points, 1 k-point for the optics, 24 empty bands): 32 s on 4 vCPUs (Intel Xeon).", "Together these used 11 vCPU-minutes."]}}